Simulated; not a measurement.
{"material": "amorphous SiO₂/largely crystalline HfO₂ with an oxide layer of 75% Y and 25% Tl", "family": "dipole layers between amorphous silica and largely crystalline hafnia", "design": {"dopant": "Tl", "codopant": "Y", "share": 75}, "added_cations_1e14_per_cm2": {"Tl": 1.81, "Y": 5.44}, "method": "Learned potentials made this structure. NEP89 quenched the two films, and PET-MAD relaxed them, and then, with every mass set to 25 u, melted the middle of the stack at 5000 K, held it at 3200 K for 4.5 ps, cooled it to 1400 K in 9 ps and then to 100 K, and relaxed it. r²SCAN at 500 eV (PAW, Γ point, dipole correction) then relaxed it for up to 12 steps, towards 0.12 eV/Å. Atoms tagged 0 stayed where the potentials put them, and those tagged 2 moved as one body. The undoped stacks' and crystalline oxides' values were calculated beforehand in the DFT code, with the same PAW files. A threshold shift is the vacuum step of a blank, which is the same stack with a layer of HfO₂, less this stack's.", "check_against_measurements": "This method missed its check: for six elements, differences between mean shifts were 0.32 V off, where 0.25 was allowed and predicting no change gives 0.44. That supports a large change's direction, and not its size. The other quantities are unchecked. No measured shift was compared for Tl. Measured with Y alone, in other stacks: −0.14 V for 0.1 nm of its oxide, and −0.22 V for 0.7 nm (Zheng et al., IEEE Transactions on Electron Devices, 2022).", "limits": "There is no silicon channel, gate metal or fixed charge, and the layer was put at the interface by hand. The potentials have no explicit long-range electrostatics. PET-MAD's energies favour large dipoles more than r²SCAN's do, so it probably exaggerates differences between layers. The slab's free faces can set its gap. The melt's height is fixed by an assumed volume for each oxide, which the added thickness mostly repeats.", "note": "This is one small glass. Its step scatters from glass to glass by 0.6 to 1.2 V, depending on the layer, so only the mean of many is a prediction. A state's shares are as the DFT code divides it among the atoms, and another division would give other shares.", "zero_of_the_shifts": "The blank only adds HfO₂ to HfO₂, which should shift nothing, yet its vacuum step lies 0.26 ± 0.05 V from that of the stack with no layer, for an unknown cause. So the zero of these shifts is unsure by about that much, and those from the blank were mostly more negative than the measured ones.", "threshold_shift_of_all_cells_V": {"mean": -0.614, "standard_error": 0.071, "cells": 126, "mean_from_the_stack_with_no_layer": -0.345}, "r2SCAN": {"vacuum_step_hafnia_less_silica_eV": -0.393, "slab_gap_eV": 3.996, "highest_filled_state_shares": {"Si": 0.01, "O": 0.82, "Hf": 0.03, "Y": 0.01, "Tl": 0.14}, "lowest_empty_state_shares": {"Si": 0.03, "O": 0.39, "Hf": 0.2, "Y": 0.04, "Tl": 0.34}, "threshold_shift_V": -0.98, "largest_force_left_eV_per_angstrom": 0.267, "dopants": {"Tl": {"effective_coordination_number": 5.01, "oxygen_bond_angstrom": 2.783, "share_of_its_oxygens_on_Si": 0.7, "share_of_its_oxygens_on_Hf": 0.4}, "Y": {"effective_coordination_number": 4.97, "oxygen_bond_angstrom": 2.254, "share_of_its_oxygens_on_Si": 0.84, "share_of_its_oxygens_on_Hf": 0.32}}, "Si_O_Si_bridges": 37, "oxygens_on_one_Si": 21, "O_O_bonds": 0}, "structure_from_the_learned_potentials": {"cell_angstrom": [10.5, 10.5, 29.0], "elements": "Si Si Si O Si O Si O O O O Si Si Si Si O O Si O Si Si O O Si O Si O O Si O O Si O Si O Si Si O Si Si Si O O O O O O O O Si O O O O Si O O O O O O O O O O O O O O O O O O Hf Hf O O O O O O O O O Hf O O O O O O O O Hf O O O Hf O Hf O O Hf O Hf Hf Hf O O O Hf O O Hf Hf O O Hf O O Hf Hf O O O Hf Hf O O Hf Hf O Hf O O O O Hf Hf O O Hf O O Y Tl O O O O O O O Y O Y Y O O Y Tl Y", "tags": "101111000111011101011101101001101000010001110000010101001001000001010111211112112111222122212111221211221122222222112222112121111211212112121221111111111111111111", "positions_angstrom": [[3.438, 5.534, 10.979], [4.583, 10.281, 6.064], [5.826, 5.988, 11.018], [8.905, 6.502, 10.293], [8.64, 6.21, 11.904], [2.268, 5.001, 11.822], [7.96, 3.932, 8.45], [3.571, 0.845, 5.306], [2.392, 4.998, 7.568], [1.598, 3.526, 14.212], [5.991, 6.818, 9.661], [1.664, 7.76, 15.197], [2.43, 1.911, 5.823], [6.208, 9.198, 14.947], [5.708, 3.028, 10.119], [3.141, 0.827, 9.867], [4.439, 0.126, 7.667], [2.573, 2.27, 13.839], [9.932, 1.533, 7.322], [2.374, 0.511, 11.255], [9.862, 10.371, 10.755], [7.046, 5.717, 11.957], [4.771, 2.489, 8.845], [6.098, 3.244, 16.267], [4.9, 4.576, 10.615], [3.667, 1.329, 8.469], [3.197, 6.285, 9.602], [2.744, 3.464, 5.395], [8.448, 7.494, 6.621], [8.698, 7.502, 12.826], [7.73, 9.671, 14.91], [3.612, 7.319, 6.351], [4.046, 2.924, 14.144], [7.721, 10.218, 5.882], [0.664, 5.128, 5.702], [2.115, 6.365, 8.4], [6.062, 6.389, 8.09], [0.835, 0.505, 10.798], [2.249, 4.91, 5.943], [8.604, 1.15, 8.176], [9.87, 1.815, 5.719], [2.262, 1.164, 14.957], [9.551, 5.048, 12.497], [7.273, 3.646, 9.995], [9.361, 3.34, 5.381], [0.924, 1.578, 5.254], [7.606, 2.42, 7.991], [9.434, 7.773, 7.899], [8.337, 8.736, 5.58], [9.894, 7.452, 9.408], [4.711, 6.505, 7.229], [5.678, 2.135, 11.418], [7.852, 10.403, 7.495], [9.253, 10.374, 12.224], [9.651, 4.77, 6.125], [9.295, 4.494, 7.697], [0.738, 6.564, 9.195], [6.132, 10.405, 5.537], [3.072, 6.178, 5.295], [0.921, 7.725, 13.715], [4.128, 8.732, 5.765], [7.008, 7.414, 7.315], [8.808, 6.131, 5.79], [6.715, 4.896, 8.079], [2.352, 7.602, 7.361], [10.069, 8.85, 10.166], [8.712, 0.802, 5.139], [4.483, 6.565, 11.808], [2.51, 1.845, 7.45], [8.975, 0.771, 9.693], [2.912, 8.797, 15.128], [2.539, 1.757, 12.303], [8.616, 1.643, 23.788], [3.033, 6.874, 19.691], [8.387, 10.361, 19.697], [0.519, 8.385, 16.17], [7.187, 5.032, 19.776], [8.586, 3.394, 21.833], [6.914, 6.892, 18.092], [5.223, 4.648, 16.359], [0.932, 8.629, 23.861], [4.461, 8.638, 20.143], [9.673, 6.888, 18.186], [1.929, 5.052, 19.758], [4.741, 5.131, 22.317], [8.62, 8.635, 23.797], [8.583, 10.382, 21.841], [4.408, 6.876, 18.216], [5.86, 3.384, 22.021], [3.37, 1.636, 23.799], [8.589, 6.893, 21.832], [4.475, 1.562, 20.216], [0.616, 6.887, 22.032], [3.064, 3.36, 19.742], [7.258, 1.75, 19.911], [9.702, 5.132, 20.141], [3.372, 8.626, 23.788], [7.33, 6.884, 23.414], [1.904, 8.663, 19.842], [9.996, 5.139, 22.319], [6.987, 3.296, 17.685], [9.813, 3.292, 18.239], [7.325, 3.389, 23.414], [3.337, 6.865, 21.839], [8.323, 6.875, 19.681], [3.062, 10.344, 19.758], [9.996, 8.634, 22.33], [3.331, 10.388, 21.843], [3.332, 3.375, 21.834], [3.37, 5.122, 23.794], [9.997, 1.637, 22.326], [0.93, 1.637, 23.856], [0.927, 5.137, 23.851], [7.328, 10.386, 23.422], [5.783, 8.621, 18.449], [1.702, 6.886, 18.1], [0.608, 3.387, 22.035], [2.081, 10.382, 23.431], [6.181, 8.632, 23.845], [0.61, 10.384, 22.048], [8.425, 3.402, 19.712], [5.627, 5.232, 18.459], [6.175, 5.135, 23.843], [6.939, 10.401, 18.262], [8.617, 5.143, 23.784], [0.423, 5.233, 18.286], [5.74, 1.571, 18.578], [5.262, 1.821, 16.45], [9.769, 1.615, 20.194], [2.08, 6.878, 23.424], [0.485, 8.61, 18.305], [1.933, 3.126, 17.913], [4.74, 1.636, 22.323], [9.733, 8.633, 20.096], [6.178, 1.642, 23.846], [1.927, 1.599, 20.026], [7.223, 8.604, 19.946], [4.748, 8.63, 22.321], [0.566, 1.589, 18.562], [5.856, 10.386, 22.037], [9.802, 10.434, 18.204], [2.08, 3.383, 23.422], [5.862, 6.881, 22.023], [4.446, 5.211, 20.188], [3.626, 0.059, 16.205], [7.378, 6.153, 15.12], [2.419, 6.284, 15.098], [4.563, 3.394, 18.467], [0.574, 4.885, 16.33], [5.15, 10.302, 14.196], [2.975, 9.68, 11.886], [5.888, 7.862, 14.069], [5.53, 9.023, 16.414], [5.788, 1.841, 13.543], [4.424, 10.424, 18.279], [9.537, 9.089, 13.887], [0.905, 5.435, 13.449], [1.841, 10.462, 17.951], [6.937, 3.134, 14.894], [2.75, 4.293, 16.049], [9.664, 2.865, 15.6], [3.94, 8.427, 13.253]]}, "structure_after_r2SCAN": {"cell_angstrom": [10.5, 10.5, 29.0], "elements": "Si Si Si O Si O Si O O O O Si Si Si Si O O Si O Si Si O O Si O Si O O Si O O Si O Si O Si Si O Si Si Si O O O O O O O O Si O O O O Si O O O O O O O O O O O O O O O O O O Hf Hf O O O O O O O O O Hf O O O O O O O O Hf O O O Hf O Hf O O Hf O Hf Hf Hf O O O Hf O O Hf Hf O O Hf O O Hf Hf O O O Hf Hf O O Hf Hf O Hf O O O O Hf Hf O O Hf O O Y Tl O O O O O O O Y O Y Y O O Y Tl Y", "tags": "101111000111011101011101101001101000010001110000010101001001000001010111211112112111222122212111221211221122222222112222112121111211212112121221111111111111111111", "positions_angstrom": [[3.414, 5.51, 11.009], [4.583, 10.281, 6.064], [5.84, 5.994, 11.027], [8.902, 6.522, 10.274], [8.735, 5.997, 11.836], [2.27, 5.028, 11.914], [7.96, 3.932, 8.45], [3.571, 0.845, 5.306], [2.392, 4.998, 7.568], [1.537, 3.417, 14.121], [5.996, 6.809, 9.657], [1.735, 7.618, 15.191], [2.43, 1.911, 5.823], [6.14, 9.078, 14.678], [5.714, 3.038, 10.113], [3.158, 0.738, 9.82], [4.439, 0.126, 7.667], [2.428, 2.13, 13.694], [9.932, 1.533, 7.322], [2.309, 0.524, 11.166], [9.879, 10.358, 10.706], [7.088, 5.759, 11.948], [4.771, 2.489, 8.845], [6.148, 3.201, 16.048], [4.922, 4.563, 10.628], [3.667, 1.329, 8.469], [3.177, 6.246, 9.614], [2.744, 3.464, 5.395], [8.448, 7.494, 6.621], [9.151, 7.111, 12.92], [7.684, 9.496, 14.579], [3.612, 7.319, 6.351], [3.912, 2.639, 14.21], [7.721, 10.218, 5.882], [0.664, 5.128, 5.702], [2.115, 6.365, 8.4], [6.062, 6.389, 8.09], [0.79, 0.616, 10.658], [2.249, 4.91, 5.943], [8.604, 1.15, 8.176], [9.87, 1.815, 5.719], [2.007, 0.871, 14.591], [9.574, 4.71, 12.222], [7.283, 3.655, 9.991], [9.361, 3.34, 5.381], [0.924, 1.578, 5.254], [7.606, 2.42, 7.991], [9.434, 7.773, 7.899], [8.337, 8.736, 5.58], [9.909, 7.446, 9.398], [4.711, 6.505, 7.229], [5.678, 2.105, 11.378], [7.852, 10.403, 7.495], [9.338, 10.247, 12.193], [9.651, 4.77, 6.125], [9.295, 4.494, 7.697], [0.725, 6.53, 9.165], [6.132, 10.405, 5.537], [3.072, 6.178, 5.295], [1.287, 7.633, 13.589], [4.128, 8.732, 5.765], [7.008, 7.414, 7.315], [8.808, 6.131, 5.79], [6.715, 4.896, 8.079], [2.352, 7.602, 7.361], [10.155, 8.854, 10.109], [8.712, 0.802, 5.139], [4.48, 6.554, 11.776], [2.51, 1.845, 7.45], [8.92, 0.734, 9.692], [2.986, 8.64, 15.243], [2.543, 1.825, 12.115], [8.453, 1.585, 23.474], [2.871, 6.8, 19.365], [8.254, 10.318, 19.406], [0.415, 8.308, 15.876], [7.04, 4.985, 19.537], [8.423, 3.336, 21.52], [6.771, 6.816, 17.815], [5.239, 4.581, 16.08], [0.768, 8.571, 23.548], [4.298, 8.59, 19.83], [9.495, 6.876, 17.852], [1.78, 4.952, 19.287], [4.577, 5.073, 22.004], [8.456, 8.578, 23.484], [8.42, 10.324, 21.528], [4.271, 6.799, 17.932], [5.697, 3.327, 21.708], [3.207, 1.578, 23.486], [8.426, 6.835, 21.518], [4.316, 1.53, 19.899], [0.453, 6.83, 21.719], [2.915, 3.28, 19.414], [7.119, 1.711, 19.656], [9.563, 5.104, 19.799], [3.208, 8.568, 23.474], [7.167, 6.826, 23.1], [1.755, 8.586, 19.564], [9.833, 5.082, 22.005], [6.939, 3.289, 17.506], [9.728, 3.257, 17.936], [7.161, 3.331, 23.1], [3.174, 6.807, 21.526], [8.182, 6.819, 19.387], [2.914, 10.276, 19.446], [9.833, 8.576, 22.017], [3.167, 10.33, 21.529], [3.168, 3.318, 21.52], [3.206, 5.064, 23.48], [9.833, 1.579, 22.012], [0.766, 1.579, 23.542], [0.763, 5.079, 23.538], [7.164, 10.328, 23.108], [5.651, 8.562, 18.172], [1.543, 6.869, 17.764], [0.445, 3.329, 21.722], [1.918, 10.325, 23.118], [6.017, 8.574, 23.532], [0.446, 10.326, 21.734], [8.307, 3.353, 19.396], [5.51, 5.174, 18.213], [6.012, 5.078, 23.53], [6.797, 10.359, 18.018], [8.453, 5.086, 23.471], [0.211, 5.226, 17.873], [5.629, 1.511, 18.323], [5.365, 1.75, 16.203], [9.62, 1.562, 19.87], [1.916, 6.821, 23.111], [0.344, 8.589, 18.04], [1.838, 2.937, 17.488], [4.576, 1.578, 22.01], [9.592, 8.587, 19.793], [6.014, 1.584, 23.533], [1.771, 1.546, 19.71], [7.083, 8.543, 19.652], [4.584, 8.572, 22.008], [0.43, 1.524, 18.234], [5.692, 10.328, 21.724], [9.639, 10.381, 17.883], [1.917, 3.325, 23.109], [5.699, 6.823, 21.709], [4.272, 5.117, 19.881], [3.566, 0.082, 15.898], [7.313, 6.16, 15.055], [2.401, 6.116, 15.175], [4.381, 3.349, 18.08], [0.216, 4.908, 15.894], [5.06, 10.212, 14.008], [2.79, 9.677, 11.842], [5.747, 7.762, 13.828], [5.56, 8.952, 16.176], [5.764, 1.738, 13.46], [4.289, 10.392, 17.971], [9.647, 8.961, 13.854], [0.702, 5.382, 13.517], [1.682, 10.362, 17.683], [6.973, 3.105, 14.671], [2.871, 4.124, 15.87], [9.681, 2.673, 15.256], [3.684, 8.315, 13.146]]}, "run_times": ["melt and quench of 2 cells with the learned potential PET-MAD, 64 runs (162 atoms): 1,993 to 5,493 s each on 4 vCPUs (AMD EPYC, Intel Xeon).", "r²SCAN relaxation, 126 runs (162 atoms): 98 to 1,571 s each on 16 vCPUs (AMD EPYC, Intel Xeon).", "HSE06 single point, 3 runs (162 atoms): 834 to 1,563 s each on 16 vCPUs (Intel Xeon)."]}